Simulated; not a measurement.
{"subject": "Diffusion of Ta's own atoms along the Σ3 (111)[1-10] symmetric tilt boundary of Ta (bcc)", "series": ["Solutes and the host's own atoms diffusing along the Σ3 (111)[1-10] symmetric tilt boundary of Ta (bcc), in which the moving element changes", "Diffusion of the host's own atoms along grain boundaries of Ta (bcc), in which the boundary changes", "Diffusion of the host's own atoms along the Σ3 (111)[1-10] symmetric tilt boundary of metals, in which the host changes"], "method": "Plane-wave PAW r²SCAN, at a cutoff of 330 eV, with no spin–orbit coupling, zero-point energy, tunnelling or entropy. The periodic cell has 118 sites and one defect, 9.3 Å from its images. Its size is fixed, as are the atoms at its second boundary, 14.3 Å away. The perfect crystal's cell has 128 sites, and meshes that are about as dense. A learned potential proposed the defect's forms and the hops between them, some of several atoms at once, within about 4.5 Å of the boundary. An optimiser of ours then relaxed on r²SCAN's forces the forms that might be lowest, and the forms and saddles of the lowest routes, aiming at 0.03 eV/Å, on 6 k-points and with a Gaussian smearing of 0.25 eV. Those runs had no spin. Hops in which atoms pass from site to site in a ring round the cell were left out. Each relaxed hop was traced from end to end, in steps that move no atom by more than about 1 Å, so a short one may have no points but its ends and its top. No frequencies were calculated. Each energy is a single point on 30 k-points, with a search for lower electronic states, extrapolated from a smearing of 0.15 eV. There the program solves a few k-points and interpolates to the rest, and the search's trials take a coarser mesh. The other methods are such single points on r²SCAN's deciding structures, on 30 k-points, scaled to their own volume of Ta: PBEsol (300 eV, lengths × 0.9924) and RPBE (300 eV, lengths × 1.0104). Lengths, charges and moments are r²SCAN's. A route is a chain of hops that carries the defect on without end, at least partly along the named direction, and its migration barrier is its highest point over that defect's lowest form. An activation energy adds the cost of forming that defect, with the host's atoms taken from or given to the perfect crystal.", "known_errors": "In random cases without a gap, a second search, twice as hard and on another potential, changed the easiest direction's value by 0.03 eV on average (2% of the mean value), and by over 0.1 eV in 4 of 32, and the other direction's by 0.02 eV on average (1% of the mean value), and by over 0.1 eV in 3 of 32. In tests, mostly of metals' grain boundaries, a new search in a cell of about twice the area changed the easiest direction's value by 0.15 eV on average (8% of the mean value), and by over 0.1 eV in 7 of 12, and the other direction's by 0.13 eV on average (6% of the mean value), and by over 0.1 eV in 3 of 11. One ordered boundary or interface at 0 K isn't a real one, which is more disordered and has many routes.", "lab_check": "This sort missed its lab check, of activation energies in metals. Differences between guests in one metal were off by 0.41 eV, or 148% of their measured size. Differences between metals' self-diffusion were off by 0.50 eV, or 54% of their measured size. Most guests' measurements are of the triple product, which includes segregation, and were compared with the route's top over the guest in the perfect crystal. The median of three of our higher-energy boundaries stood for a polycrystal. Each was taken in its easiest direction, though a real polycrystal needs the harder ones too.", "clean_boundary": {"method": "r²SCAN", "crystal": "bcc", "sigma": 3, "disorientation_deg": 60.0, "energy_J_m2": 1.348, "excess_volume_A": 0.2, "work_of_separation_J_m2": 4.56, "roomiest_hole_radius_A": 2.12, "roomiest_hole_radius_in_the_bulk_A": 1.85, "repeat_in_coincidence_cells": 4, "found_by": "A search of 24,973 trials on interatomic potentials, ranked by the learned PET-MAD, varied the grains' slide, the boundary's number of atoms and its repeat, at the crystal's composition. r²SCAN relaxed the lowest candidates, and this is the lowest of those that ended soundly, or the simplest that ties with it."}, "doubts": ["Some of these results are doubtful; see the notes after them."], "in_the_perfect_crystal": [{"defect": "the Ta vacancy", "searched": {"PET-MAD": {"starts": 5, "forms": 1, "paths": 2}, "r²SCAN": {"forms": 1, "paths": 1}}, "forms": [{"form": "A", "emptiest_Ta_site_before_it_was_emptied": {"neighbours_A": {"Ta": [2.86, 2.86, 2.86, 2.86, 2.86, 2.86, 2.86, 2.86, 3.3, 3.3, 3.3, 3.3, 3.3, 3.3]}, "next_atom_beyond_those_A": 4.67, "Voronoi_volume_A3": 18.0}, "nearest_atom_to_that_site_now_A": 2.7, "over_the_lowest_form_eV": {"r²SCAN": 0.0}}], "formation_energy_eV": {"r²SCAN": 3.07, "PBEsol": 3.09, "RPBE": 2.85}, "main_hops": [{"hop": 1, "between_forms": ["A", "A"], "atoms_that_move_A": [["Ta", 2.53]], "Ta_at_the_top": {"neighbours_A": {"Ta": [2.79, 2.79, 2.79, 2.8, 2.8, 2.8]}, "next_atom_beyond_those_A": 3.43, "Voronoi_volume_A3": 21.2, "Bader_charge_e": -0.01}, "top_over_its_two_ends_eV": {"r²SCAN": [0.82, 0.82]}, "top_over_the_lowest_form_eV": {"r²SCAN": 0.82}}], "lowest_route_in_any_direction": {"hops_in_a_repeat": 1, "repeat_A": 2.86, "highest_hop": 1, "migration_barrier_eV": {"r²SCAN": 0.82, "PBEsol": 0.75, "RPBE": 0.73}}}, {"defect": "the Ta interstitial", "searched": {"PET-MAD": {"starts": 35, "forms": 2, "paths": 24}, "r²SCAN": {"forms": 2, "paths": 1}}, "forms": [{"form": "A", "Ta_atom_farthest_off_a_site": {"neighbours_A": {"Ta": [2.44, 2.44, 2.8, 2.8, 2.8, 2.8, 2.81, 2.81]}, "next_atom_beyond_those_A": 3.61, "Voronoi_volume_A3": 16.5, "from_the_nearest_Ta_site_A": 1.41, "Bader_charge_e": -0.47}, "host_atoms_well_off_their_sites": 3, "over_the_lowest_form_eV": {"r²SCAN": 0.0}}, {"form": "B", "Ta_atom_farthest_off_a_site": {"neighbours_A": {"Ta": [2.35, 2.5, 2.5, 2.76, 2.76, 3.06, 3.07, 3.07, 3.08]}, "next_atom_beyond_those_A": 3.43, "Voronoi_volume_A3": 16.3, "from_the_nearest_Ta_site_A": 1.18, "Bader_charge_e": -0.51}, "host_atoms_well_off_their_sites": 2, "over_the_lowest_form_eV": {"r²SCAN": 0.72}}], "formation_energy_eV": {"r²SCAN": 4.92, "PBEsol": 5.14, "RPBE": 4.86}, "main_hops": [{"hop": 1, "between_forms": ["A", "A"], "atoms_that_move_A": [["Ta", 0.84], ["Ta", 0.83], ["Ta", 0.83]], "Ta_at_the_top": {"neighbours_A": {"Ta": [2.44, 2.45, 2.75, 2.76, 2.76, 2.91, 2.92, 2.92]}, "next_atom_beyond_those_A": 3.31, "Voronoi_volume_A3": 16.5, "Bader_charge_e": -0.41}, "top": "Its higher end, as no barrier was found between the two.", "top_over_its_two_ends_eV": {"r²SCAN": [0.0, 0.0]}, "top_over_the_lowest_form_eV": {"r²SCAN": 0.0}}], "lowest_route_in_any_direction": {"hops_in_a_repeat": 1, "repeat_A": 5.72, "highest_hop": 1, "migration_barrier_eV": {"r²SCAN": 0.0, "PBEsol": 0.0, "RPBE": 0.0}}}], "at_the_boundary": [{"defect": "the Ta vacancy", "searched": {"PET-MAD": {"starts": 43, "forms": 15, "paths": 67}, "r²SCAN": {"forms": 10, "paths": 2, "further_tops_looked_at": 6}}, "forms": [{"form": "A", "emptiest_Ta_site_before_it_was_emptied": {"height_A": 3.31, "neighbours_A": {"Ta": [2.76, 2.79, 2.79, 2.87, 2.88, 2.88, 2.9, 3.21, 3.21, 3.32, 3.32, 3.32, 3.33, 3.35]}, "next_atom_beyond_those_A": 4.25, "Voronoi_volume_A3": 18.4}, "nearest_atom_to_that_site_now_A": 1.73, "host_atoms_well_off_their_sites": 6, "over_the_lowest_form_eV": {"r²SCAN": 0.0}}, {"form": "B", "emptiest_Ta_site_before_it_was_emptied": {"height_A": 3.31, "neighbours_A": {"Ta": [2.76, 2.79, 2.79, 2.87, 2.88, 2.88, 2.9, 3.21, 3.21, 3.32, 3.32, 3.32, 3.33, 3.35]}, "next_atom_beyond_those_A": 4.25, "Voronoi_volume_A3": 18.4}, "nearest_atom_to_that_site_now_A": 1.74, "host_atoms_well_off_their_sites": 6, "over_the_lowest_form_eV": {"r²SCAN": 0.01}}, {"form": "C", "emptiest_Ta_site_before_it_was_emptied": {"height_A": 2.6, "neighbours_A": {"Ta": [2.6, 2.75, 2.76, 2.76, 2.76, 2.83, 2.83, 2.83, 3.22, 3.22, 3.22]}, "next_atom_beyond_those_A": 3.89, "Voronoi_volume_A3": 16.9}, "nearest_atom_to_that_site_now_A": 2.02, "over_the_lowest_form_eV": {"r²SCAN": 0.02}}, {"form": "D", "emptiest_Ta_site_before_it_was_emptied": {"height_A": 1.42, "neighbours_A": {"Ta": [2.77, 2.77, 2.77, 2.84, 2.85, 2.88, 2.88, 2.88, 3.33, 3.33, 3.33]}, "next_atom_beyond_those_A": 3.96, "Voronoi_volume_A3": 18.5}, "nearest_atom_to_that_site_now_A": 2.17, "over_the_lowest_form_eV": {"r²SCAN": 0.82}}, {"form": "E", "emptiest_Ta_site_before_it_was_emptied": {"height_A": 0.0, "neighbours_A": {"Ta": [2.7, 2.7, 2.85, 2.85, 2.85, 2.85, 2.95, 2.95, 3.16, 3.16, 3.27, 3.27]}, "next_atom_beyond_those_A": 3.96, "Voronoi_volume_A3": 18.1}, "nearest_atom_to_that_site_now_A": 1.56, "host_atoms_well_off_their_sites": 1, "over_the_lowest_form_eV": {"r²SCAN": 1.05}}, {"form": "F", "emptiest_Ta_site_before_it_was_emptied": {"height_A": 0.0, "neighbours_A": {"Ta": [2.6, 2.6, 2.89, 2.89, 2.89, 2.99, 2.99, 2.99, 2.99, 2.99, 2.99]}, "next_atom_beyond_those_A": 4.25, "Voronoi_volume_A3": 17.3}, "nearest_atom_to_that_site_now_A": 2.06, "host_atoms_well_off_their_sites": 3, "over_the_lowest_form_eV": {"r²SCAN": 1.1}}, {"form": "G", "emptiest_Ta_site_before_it_was_emptied": {"height_A": 2.46, "neighbours_A": {"Ta": [2.7, 2.77, 2.79, 2.79, 2.79, 2.83, 2.98, 2.98, 3.15, 3.31, 3.31, 3.53, 3.53]}, "next_atom_beyond_those_A": 4.46, "Voronoi_volume_A3": 17.9}, "nearest_atom_to_that_site_now_A": 2.04, "over_the_lowest_form_eV": {"r²SCAN": 1.19}}, {"form": "H", "emptiest_Ta_site_before_it_was_emptied": {"height_A": 0.0, "neighbours_A": {"Ta": [2.6, 2.6, 2.89, 2.89, 2.89, 2.99, 2.99, 2.99, 2.99, 2.99, 2.99]}, "next_atom_beyond_those_A": 4.25, "Voronoi_volume_A3": 17.3}, "nearest_atom_to_that_site_now_A": 2.19, "over_the_lowest_form_eV": {"r²SCAN": 1.24}}, {"form": "I", "emptiest_Ta_site_before_it_was_emptied": {"height_A": 0.0, "neighbours_A": {"Ta": [2.7, 2.7, 2.85, 2.85, 2.85, 2.85, 2.95, 2.95, 3.16, 3.16, 3.27, 3.27]}, "next_atom_beyond_those_A": 3.96, "Voronoi_volume_A3": 18.1}, "nearest_atom_to_that_site_now_A": 2.15, "host_atoms_well_off_their_sites": 1, "over_the_lowest_form_eV": {"r²SCAN": 1.4}}], "main_hops": [{"hop": 1, "between_forms": ["A", "C"], "atoms_that_move_A": [["Ta", 1.47], ["Ta", 1.45], ["Ta", 0.99], ["Ta", 0.99], ["Ta", 0.99], ["Ta", 0.99]], "Ta_at_the_top": {"height_A": 0.03, "neighbours_A": {"Ta": [2.74, 2.74, 2.77, 2.83, 2.83, 2.86, 3.01, 3.01, 3.12, 3.14, 3.31, 3.31]}, "next_atom_beyond_those_A": 4.32, "Voronoi_volume_A3": 18.1}, "top_over_its_two_ends_eV": {"r²SCAN": [0.58, 0.56]}, "top_over_the_lowest_form_eV": {"r²SCAN": 0.58}}, {"hop": 2, "between_forms": ["A", "G"], "atoms_that_move_A": [["Ta", 1.61], ["Ta", 1.36], ["Ta", 1.07], ["Ta", 1.02], ["Ta", 0.96], ["Ta", 0.82]], "Ta_at_the_top": {"height_A": 2.88, "neighbours_A": {"Ta": [2.78, 2.81, 2.84, 2.88, 2.89, 2.97, 2.99, 3.12, 3.23, 3.47]}, "next_atom_beyond_those_A": 3.75, "Voronoi_volume_A3": 20.7}, "top_over_its_two_ends_eV": {"r²SCAN": [1.58, 0.38]}, "top_over_the_lowest_form_eV": {"r²SCAN": 1.58}}], "lowest_route_along_[1-10]": {"highest_hop": 2, "migration_barrier_eV": {"r²SCAN": 1.58, "PBEsol": 1.55, "RPBE": 1.44}}, "lowest_route_along_[11-2]": {"highest_hop": 2, "migration_barrier_eV": {"r²SCAN": 1.58, "PBEsol": 1.55, "RPBE": 1.44}}}, {"defect": "the Ta interstitial", "searched": {"PET-MAD": {"starts": 114, "forms": 22, "paths": 1399}, "r²SCAN": {"forms": 12, "paths": 9, "further_tops_looked_at": 72}}, "forms": [{"form": "A", "Ta_atom_farthest_off_a_site": {"height_A": 0.58, "neighbours_A": {"Ta": [2.73, 2.73, 2.73, 2.82, 2.84, 2.84, 2.9, 3.06, 3.26, 3.33, 3.33, 3.33, 3.33, 3.42]}, "next_atom_beyond_those_A": 4.31, "Voronoi_volume_A3": 17.7, "from_the_nearest_Ta_site_A": 1.77}, "host_atoms_well_off_their_sites": 4, "over_the_lowest_form_eV": {"r²SCAN": 0.0}}, {"form": "B", "Ta_atom_farthest_off_a_site": {"height_A": 0.58, "neighbours_A": {"Ta": [2.75, 2.75, 2.75, 2.81, 2.85, 2.86, 2.86, 3.02, 3.3, 3.3, 3.3, 3.35, 3.35, 3.35]}, "next_atom_beyond_those_A": 4.32, "Voronoi_volume_A3": 17.7, "from_the_nearest_Ta_site_A": 1.79}, "host_atoms_well_off_their_sites": 4, "over_the_lowest_form_eV": {"r²SCAN": 0.04}}, {"form": "C", "Ta_atom_farthest_off_a_site": {"height_A": 0.41, "neighbours_A": {"Ta": [2.75, 2.75, 2.75, 2.89, 2.89, 2.89, 3.01, 3.27, 3.27, 3.27, 3.41, 3.42, 3.42]}, "next_atom_beyond_those_A": 3.69, "Voronoi_volume_A3": 19.3, "from_the_nearest_Ta_site_A": 1.75}, "host_atoms_well_off_their_sites": 4, "over_the_lowest_form_eV": {"r²SCAN": 0.07}}, {"form": "D", "Ta_atom_farthest_off_a_site": {"height_A": 0.44, "neighbours_A": {"Ta": [2.73, 2.73, 2.76, 2.88, 2.89, 2.89, 2.95]}, "next_atom_beyond_those_A": 3.29, "Voronoi_volume_A3": 19.1, "from_the_nearest_Ta_site_A": 1.75}, "host_atoms_well_off_their_sites": 4, "over_the_lowest_form_eV": {"r²SCAN": 0.08}}, {"form": "E", "Ta_atom_farthest_off_a_site": {"height_A": 0.6, "neighbours_A": {"Ta": [2.69, 2.69, 2.69, 2.82, 2.85, 2.85, 2.85, 3.14, 3.29, 3.3, 3.3, 3.38, 3.38, 3.38]}, "next_atom_beyond_those_A": 4.28, "Voronoi_volume_A3": 17.6, "from_the_nearest_Ta_site_A": 1.81}, "host_atoms_well_off_their_sites": 4, "over_the_lowest_form_eV": {"r²SCAN": 0.1}}, {"form": "F", "Ta_atom_farthest_off_a_site": {"height_A": 1.11, "neighbours_A": {"Ta": [2.41, 2.57, 2.67, 2.72, 2.79, 3.03, 3.04, 3.06]}, "next_atom_beyond_those_A": 3.18, "Voronoi_volume_A3": 17.2, "from_the_nearest_Ta_site_A": 1.21}, "host_atoms_well_off_their_sites": 2, "over_the_lowest_form_eV": {"r²SCAN": 0.83}}, {"form": "G", "Ta_atom_farthest_off_a_site": {"height_A": 1.35, "neighbours_A": {"Ta": [2.48, 2.49, 2.57]}, "next_atom_beyond_those_A": 2.83, "Voronoi_volume_A3": 16.0, "from_the_nearest_Ta_site_A": 1.45}, "host_atoms_well_off_their_sites": 5, "over_the_lowest_form_eV": {"r²SCAN": 0.97}}, {"form": "H", "Ta_atom_farthest_off_a_site": {"height_A": 1.36, "neighbours_A": {"Ta": [2.48, 2.5, 2.57]}, "next_atom_beyond_those_A": 2.83, "Voronoi_volume_A3": 16.0, "from_the_nearest_Ta_site_A": 1.54}, "host_atoms_well_off_their_sites": 4, "over_the_lowest_form_eV": {"r²SCAN": 1.04}}], "main_hops": [{"hop": 1, "between_forms": ["D", "D"], "atoms_that_move_A": [["Ta", 0.87], ["Ta", 0.84]], "Ta_at_the_top": {"height_A": 0.01, "neighbours_A": {"Ta": [2.73, 2.74, 2.74]}, "next_atom_beyond_those_A": 3.06, "Voronoi_volume_A3": 19.6}, "top_over_its_two_ends_eV": {"r²SCAN": [0.07, 0.07]}, "top_over_the_lowest_form_eV": {"r²SCAN": 0.15}}, {"hop": 2, "between_forms": ["F", "H"], "atoms_that_move_A": [["Ta", 0.97], ["Ta", 0.83]], "Ta_at_the_top": {"height_A": 0.11, "neighbours_A": {"Ta": [2.58, 2.69, 2.69, 2.84, 3.01, 3.02, 3.05, 3.08, 3.13, 3.28]}, "next_atom_beyond_those_A": 3.49, "Voronoi_volume_A3": 19.0}, "top_over_its_two_ends_eV": {"r²SCAN": [0.31, 0.1]}, "top_over_the_lowest_form_eV": {"r²SCAN": 1.14}}, {"hop": 3, "between_forms": ["D", "H"], "atoms_that_move_A": [["Ta", 1.92], ["Ta", 1.13], ["Ta", 0.93], ["Ta", 0.92]], "Ta_at_the_top": {"height_A": 0.33, "neighbours_A": {"Ta": [2.47, 2.56, 2.76, 2.79, 2.89, 2.89, 2.91, 3.05, 3.05, 3.27]}, "next_atom_beyond_those_A": 3.64, "Voronoi_volume_A3": 17.6}, "top_over_its_two_ends_eV": {"r²SCAN": [1.28, 0.33]}, "top_over_the_lowest_form_eV": {"r²SCAN": 1.37}}], "lowest_route_along_[1-10]": {"hops_in_a_repeat": 5, "repeat_A": {"[1-10]": 4.67, "[11-2]": 8.1}, "highest_hop": 3, "migration_barrier_eV": {"r²SCAN": 1.37, "PBEsol": 1.31, "RPBE": 1.25}}, "lowest_route_along_[11-2]": {"hops_in_a_repeat": 5, "repeat_A": {"[1-10]": 4.67, "[11-2]": 8.1}, "highest_hop": 3, "migration_barrier_eV": {"r²SCAN": 1.37, "PBEsol": 1.31, "RPBE": 1.25}}}], "result": {"in the perfect crystal": {"carried_in_r²SCAN_by": "the Ta vacancy", "activation_energy_eV": {"r²SCAN": 3.89, "PBEsol": 3.84, "RPBE": 3.58}}, "along [1-10]": {"carried_in_r²SCAN_by": "the Ta vacancy", "activation_energy_eV": {"r²SCAN": 2.12, "PBEsol": 2.07, "RPBE": 1.91}}, "along [11-2]": {"carried_in_r²SCAN_by": "the Ta vacancy", "activation_energy_eV": {"r²SCAN": 2.12, "PBEsol": 2.07, "RPBE": 1.91}}, "easiest_direction_less_the_perfect_crystal_eV": {"r²SCAN": -1.77, "PBEsol": -1.76, "RPBE": -1.66}, "agreement": "The methods agree on the sign. In r²SCAN, PBEsol and RPBE the activation energy is lower along the boundary. They span 0.11 eV, or 6% of the largest.", "log10_rates": {"about": "The common logarithm of (kT/h) exp(−E/kT), per second, with that activation energy as E. The prefactor is assumed, and entropies and correlation are left out, so it may be off by a few powers of ten.", "at_100_C": {"easiest direction": {"r²SCAN": -15.7, "PBEsol": -15.1, "RPBE": -12.9, "spread": 2.8}, "perfect crystal": {"r²SCAN": -39.6, "PBEsol": -39.0, "RPBE": -35.5, "spread": 4.1}}, "at_400_C": {"easiest direction": {"r²SCAN": -2.7, "PBEsol": -2.4, "RPBE": -1.2, "spread": 1.5}, "perfect crystal": {"r²SCAN": -16.0, "PBEsol": -15.6, "RPBE": -13.7, "spread": 2.3}}}}, "structures": {"of": "the Ta vacancy, at the boundary, relaxed in r²SCAN", "cell_A": [[9.3474, 0.0, 0.0], [4.6737, 8.0951, 0.0], [0.0, 0.0, 28.5503]], "boundary_at_z_A": 14.28, "symbols": "Ta Ta Ta Ta Ta Ta Ta Ta Ta Ta Ta Ta Ta Ta Ta Ta Ta Ta Ta Ta Ta Ta Ta Ta Ta Ta Ta Ta Ta Ta Ta Ta Ta Ta Ta Ta Ta Ta Ta Ta Ta Ta Ta Ta Ta Ta Ta Ta Ta Ta Ta Ta Ta Ta Ta Ta Ta Ta Ta Ta Ta Ta Ta Ta Ta Ta Ta Ta Ta Ta Ta Ta Ta Ta Ta Ta Ta Ta Ta Ta Ta Ta Ta Ta Ta Ta Ta Ta Ta Ta Ta Ta Ta Ta Ta Ta Ta Ta Ta Ta Ta Ta Ta Ta Ta Ta Ta Ta Ta Ta Ta Ta Ta Ta Ta Ta Ta", "lowest_form_A": [[4.67, 2.7, 0.0], [2.17, 1.25, 0.0], [10.82, 6.25, 0.0], [4.67, 5.59, 0.0], [7.18, 1.25, 0.0], [7.87, 6.25, 0.0], [9.35, 3.69, 0.0], [0.0, 0.0, 1.42], [2.42, 4.0, 1.48], [4.67, 0.1, 1.48], [6.92, 4.0, 1.48], [2.42, 4.0, 27.08], [6.92, 4.0, 27.08], [4.67, 0.1, 27.08], [0.0, 0.0, 27.13], [6.9, 6.81, 2.47], [11.8, 6.81, 2.47], [9.35, 2.58, 2.48], [4.67, 2.69, 2.61], [9.35, 5.4, 2.68], [4.67, 5.35, 3.33], [6.99, 1.37, 3.36], [2.36, 1.37, 3.36], [0.0, -0.0, 4.32], [9.35, 8.04, 4.29], [11.64, 4.06, 4.32], [7.05, 4.06, 4.32], [9.35, 2.66, 5.34], [11.71, 6.75, 5.26], [6.99, 6.75, 5.26], [4.67, 2.7, 5.34], [9.35, 5.42, 6.1], [7.0, 1.33, 6.22], [2.34, 1.33, 6.22], [4.67, 5.4, 6.22], [2.29, 4.01, 7.17], [0.0, 0.04, 7.21], [7.06, 4.01, 7.17], [4.67, -0.02, 7.15], [6.95, 6.69, 8.14], [11.74, 6.69, 8.14], [9.35, 2.68, 8.78], [4.67, 2.76, 8.17], [9.35, 5.5, 8.93], [6.89, 1.26, 8.99], [2.46, 1.26, 8.99], [4.67, 5.39, 9.09], [2.44, 4.1, 10.0], [6.91, 4.1, 10.0], [4.67, -0.03, 10.01], [0.0, -0.13, 10.03], [11.57, 6.79, 11.38], [10.82, 1.84, 11.43], [7.12, 6.8, 11.38], [9.35, 4.41, 11.42], [4.67, 2.56, 11.38], [4.67, 5.39, 11.98], [7.88, 1.84, 11.43], [11.76, 4.09, 12.92], [6.94, 4.09, 12.92], [9.35, 8.09, 12.81], [0.0, -0.1, 12.93], [9.35, 5.56, 13.88], [11.54, 9.36, 13.88], [2.48, 1.26, 13.88], [9.35, 2.7, 14.06], [6.77, 6.6, 14.55], [4.67, 2.98, 14.56], [2.58, 6.6, 14.55], [0.0, 0.12, 15.71], [11.56, 3.98, 15.7], [9.35, 8.09, 15.61], [7.13, 3.98, 15.7], [6.98, 1.33, 16.62], [2.37, 1.33, 16.62], [4.67, 5.39, 16.51], [9.35, 5.43, 16.62], [4.67, 2.72, 17.52], [9.35, 2.7, 17.52], [7.0, 6.73, 17.5], [11.7, 6.73, 17.51], [0.0, -0.02, 18.51], [4.67, -0.01, 18.52], [7.0, 4.06, 18.53], [2.35, 4.06, 18.53], [4.67, 5.4, 19.44], [2.32, 1.35, 19.46], [7.03, 1.35, 19.46], [9.35, 5.38, 19.48], [4.67, 2.69, 20.39], [7.02, 6.74, 20.4], [11.67, 6.74, 20.4], [9.35, 2.71, 20.42], [2.33, 4.05, 21.38], [0.0, -0.0, 21.33], [7.02, 4.05, 21.38], [4.67, -0.01, 21.38], [7.02, 1.34, 22.32], [2.33, 1.34, 22.32], [4.67, 5.4, 22.32], [9.35, 5.4, 22.42], [4.67, 2.7, 23.21], [6.99, 6.75, 23.28], [11.7, 6.75, 23.28], [9.35, 2.68, 23.28], [11.64, 4.07, 24.24], [7.05, 4.07, 24.24], [9.35, 8.05, 24.24], [0.0, -0.0, 24.23], [2.37, 1.37, 25.21], [4.67, 5.36, 25.21], [6.98, 1.37, 25.21], [9.35, 5.4, 25.86], [4.67, 2.7, 25.95], [11.8, 6.81, 26.08], [9.35, 2.57, 26.08], [6.9, 6.81, 26.08]], "top_of_the_easiest_route_A": [[4.67, 2.7, 0.0], [2.17, 1.25, 0.0], [10.82, 6.25, 0.0], [4.67, 5.59, 0.0], [7.18, 1.25, 0.0], [7.87, 6.25, 0.0], [9.35, 3.69, 0.0], [0.0, 0.0, 1.42], [2.42, 4.0, 1.48], [4.67, 0.1, 1.48], [6.92, 4.0, 1.48], [2.42, 4.0, 27.08], [6.92, 4.0, 27.08], [4.67, 0.1, 27.08], [0.0, 0.0, 27.13], [6.91, 6.82, 2.46], [11.8, 6.81, 2.48], [9.36, 2.58, 2.47], [4.69, 2.7, 2.61], [9.35, 5.4, 2.68], [4.69, 5.37, 3.34], [7.0, 1.38, 3.35], [2.39, 1.38, 3.33], [0.03, 0.01, 4.3], [9.37, 8.07, 4.3], [11.68, 4.07, 4.31], [7.06, 4.07, 4.33], [9.38, 2.67, 5.29], [11.74, 6.78, 5.25], [7.01, 6.78, 5.27], [4.71, 2.71, 5.37], [9.37, 5.41, 6.02], [7.05, 1.37, 6.24], [2.37, 1.36, 6.22], [4.71, 5.42, 6.22], [2.37, 4.04, 7.14], [0.07, 0.04, 7.18], [7.05, 4.07, 7.19], [4.69, 0.03, 7.14], [7.02, 6.79, 8.16], [11.76, 6.77, 8.1], [9.42, 2.7, 8.24], [4.71, 2.73, 8.25], [9.39, 5.46, 8.78], [7.06, 1.34, 9.06], [2.41, 1.34, 9.15], [4.72, 5.44, 9.07], [2.41, 4.1, 9.94], [6.97, 4.01, 10.02], [4.77, 0.0, 9.95], [0.03, -0.03, 10.03], [11.66, 6.74, 11.1], [10.04, 2.3, 11.4], [7.07, 6.94, 11.2], [9.27, 5.09, 11.36], [4.56, 2.64, 11.5], [4.73, 5.53, 11.83], [7.24, 1.36, 11.8], [11.63, 4.2, 12.78], [7.05, 4.08, 12.81], [9.37, 7.98, 12.69], [0.13, 0.02, 12.93], [9.34, 5.44, 13.98], [10.7, 9.88, 14.2], [2.92, 1.7, 13.98], [9.24, 2.56, 14.4], [6.79, 6.68, 14.44], [4.6, 4.27, 14.24], [2.48, 6.83, 14.36], [-0.08, -0.04, 15.7], [11.53, 4.02, 15.69], [9.24, 7.97, 15.66], [7.0, 4.02, 15.73], [7.03, 1.25, 16.7], [2.16, 1.25, 16.62], [4.61, 5.46, 16.72], [9.28, 5.36, 16.68], [4.56, 2.62, 16.86], [9.28, 2.73, 17.54], [7.0, 6.68, 17.55], [11.57, 6.68, 17.54], [-0.06, -0.04, 18.51], [4.61, 0.01, 18.51], [6.91, 3.99, 18.54], [2.31, 4.0, 18.52], [4.61, 5.4, 19.5], [2.26, 1.3, 19.47], [6.98, 1.3, 19.49], [9.3, 5.37, 19.51], [4.62, 2.66, 20.32], [6.98, 6.72, 20.42], [11.62, 6.71, 20.43], [9.3, 2.68, 20.42], [2.29, 4.03, 21.38], [-0.04, -0.02, 21.38], [6.98, 4.03, 21.38], [4.63, -0.03, 21.38], [6.97, 1.33, 22.33], [2.31, 1.33, 22.33], [4.64, 5.37, 22.34], [9.32, 5.38, 22.44], [4.64, 2.68, 23.2], [6.96, 6.74, 23.28], [11.68, 6.74, 23.29], [9.32, 2.66, 23.28], [11.62, 4.06, 24.24], [7.03, 4.06, 24.23], [9.32, 8.04, 24.24], [-0.02, -0.01, 24.26], [2.35, 1.36, 25.21], [4.66, 5.35, 25.21], [6.96, 1.36, 25.22], [9.34, 5.39, 25.87], [4.66, 2.69, 25.95], [11.79, 6.8, 26.08], [9.34, 2.57, 26.08], [6.89, 6.8, 26.08]]}, "notes_on_the_results": {"doubts": ["For the Ta interstitial, at the boundary: in this narrow cell it can travel through its periodic image, by a closed row of displaced atoms or by leaving a part of itself behind, which is no lone defect's route. Such forms, and the hops whose proposed paths do so, were set aside. "]}, "run_times": ["search for forms and paths on the learned potential PET-MAD, 3 runs (117 to 119 atoms): 656 to 3,109 s each on 16 vCPUs (AMD EPYC).", "r²SCAN relaxations of forms, paths and saddles in the DFT code, 99 runs (117 to 129 atoms): 170 to 3,534 s each on 8 vCPUs (AMD EPYC, AMD EPYC 9755, Intel Xeon).", "search for forms and paths on the learned potential PET-MAD, 35 runs (117 to 129 atoms): 3 to 1,910 s each on 8 vCPUs (AMD EPYC, Intel Xeon).", "r²SCAN single point, with a search for lower electronic states, in the DFT code, 22 runs (117 to 119 atoms): 54 to 77 s each on one H100.", "PBEsol stresses of the perfect crystal, for its lattice, in the DFT code (1 atoms): 38 s on 16 vCPUs (Intel Xeon).", "PBEsol single point, with a search for lower electronic states, in the DFT code, 11 runs (117 to 129 atoms): 16 to 36 s each on one H100.", "RPBE stresses of the perfect crystal, for its lattice, in the DFT code (1 atoms): 9 s on 16 vCPUs (Intel Xeon).", "RPBE single point, with a search for lower electronic states, in the DFT code, 11 runs (117 to 129 atoms): 19 to 48 s each on one H100.", "r²SCAN single point, with a search for lower electronic states, in the DFT code, 6 runs (118 to 129 atoms): 503 to 2,206 s each on 16 vCPUs (AMD EPYC 9R45, Intel Xeon)."]}